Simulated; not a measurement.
{"property": "capture of carriers at a defect's level", "host": "wurtzite AlN", "formula": "AlN", "space_group": "P6_3mc", "defect": "N on a site of Al", "symbol": "N_Al", "level": "(0/-1)", "method": "Every value is calculated by DFT, and not measured, in our plane-wave PAW DFT code. Each is under its method's name: the screened hybrid HSE06; DD-r²SCAN, which is r²SCAN with a share of 1/ε∞ = 0.236 of unscreened exact exchange; the middle-range hybrid HISS; or plain r²SCAN, whose gap is too narrow. The cell has 160 sites, on r²SCAN's lattice, with one mean-value k-point and smooth cutoffs centred on 480 eV (HSE06 and HISS) and 510 eV (DD-r²SCAN and r²SCAN). Each charge's start came from a search of many sites, shapes and spins in r²SCAN and HSE06. HSE06 relaxed those starts. To find two states that a downhill path joins, one charge's structure is then given the other charge and relaxed. Each method relaxed both states at those spins, and followed each along the line through the minima, with closed shells kept unpolarised. Lower electronic states were searched for at both minima's structures, and not at the other points. The points take a looser SCF tolerance than the default, which moved a test's energy by under 0.2 meV. Where the carrier leaves its orbital on the defect, the difference of the two curves is extended as a straight line. Levels have Kumagai and Oba's correction (Phys. Rev. B 89, 195205), and count from that method's own band edges. The ions beyond the cell are added, as a second vibration that a point charge displaces, to the relaxation energies, Huang–Rhys factors, light, barriers and cross-sections. Cross-sections follow Alkauskas, Yan and Van de Walle (Phys. Rev. B 90, 075202), on each method's anharmonic curves. All take HSE06's electron–phonon coupling with the bands within 26 meV of the edge, uncorrected for the cell's charge, and a point charge's Sommerfeld factor at HSE06's harmonic mean mass. That analysis is by our own code. There is no spin–orbit coupling, dispersion term, vibrational entropy or narrowing of the gap by vibrations.", "lab_check": {"result": "This kind missed most of the marks that were set before it was compared with measurements. Only its levels passed. The figures are HSE06's, mostly for Si, Ge and GaN, and no gate oxide or silicon nitride was checked.", "levels": "Passed in HSE06 and DD-r²SCAN, and missed in the other two. 55 of 57 were found, and missed by 0.13 eV on average (10% of the gap), and by up to 0.67. DD-r²SCAN's missed by 0.13, HISS's by 0.18 and r²SCAN's by 0.28. Differences within a host missed by 0.14 eV, which is 90% of their mean size, though those over 0.2 eV had the right sign in 93% of pairs. The only three in oxides (Ga₂O₃ and ZnO) were all about 0.4 eV too shallow (34 to 71% of their depth). HSE06's gaps of GaN and AlN are 8% too narrow, and the other hybrids' 5 to 16% too wide. Oxides' gaps may be further off.", "relaxation_energies": "Missed. 20 were too large by 0.17 eV on average (53% of the measured mean), as an offset and not a factor, and the other hybrids' were larger still. In GaN about 0.07 eV of that comes from how the measured ones are defined. Changes within a host were good to 28%, and those over 0.1 eV had the right sign in 96% of pairs. Ten phonon energies were 37% too low, largely as they leave out the ions beyond the cell.", "light": "Missed. All 16 energies were too low, by 0.45 eV on average (17%; DD-r²SCAN's missed by 12% and HISS's by 11%) and by up to 1.3 in ZnO, though changes over 0.2 eV within a host all had the right sign. Ten widths in GaN were within 11% on average, but their order was unreliable.", "cross_sections": "Missed badly. 30 of 44 got a value. The 16 that release under three times their relaxation energy were off by a median factor of 10, and by up to 10⁵. The other 14 were off by a median factor of about 6,000, and by up to 10¹⁰ or more, nearly all too low, as were all 7 at attractive centres.", "barriers": "Missed. The cross-sections' own had a value for only 11, which missed by 0.02 eV on average, or as much as their size. Of the 16 classical barriers on the curves, 8 were under 0.1 eV, and the rest were 0.12 to 2.3 eV. So a high barrier or a small cross-section here doesn't show that the real capture is slow."}, "known_error": "A random sample, of 69 levels of 25 defects, was repeated in HSE06 in a cell about twice as large, at one k-point. In gaps over 2 eV the levels moved by 0.3% of the gap on average, the relaxation energies by 1.5% of their mean and the barriers by 5% of theirs. In narrower gaps those were 1.3%, 7% and 27%, the last mostly in a few cases. Cross-sections typically moved under twofold, but at worst by over 10⁵ (in Ge). By the later, fuller set of those repeats, about one in nine distances between the minima, and one in seven Huang–Rhys factors, moved by 10% or more. Searching 26 crossings in all coordinates changed their barriers by about 20% of their mean, and lowered 5 by over 0.1 eV. In a small cell, VASP's HSE06 repeated 172 sums of the two relaxation energies to 0.3% of their mean in the wider gaps, and to 0.5% in the narrower. In one more it ended in another electronic state, and was 55% higher. A barrier that rests on an extended curve is rough. Searching 47 defects again, with three times the random moves, found a state that was over 0.1 eV lower at 5 of their 154 stable charges (3%), all in oxides.", "definitions": "Q is the mass-weighted distance along the straight line from the higher charge's minimum (x = 0) to the lower's (x = 1). A charge's relaxation energy is its energy at the other's structure above its own minimum. Its phonon energy is from the cell's curvature along Q about that minimum, and its Huang–Rhys factor counts the phonons in its relaxation. A barrier on the curves is the least classical energy at which the two states meet, with the carrier at its band's edge. Tunnelling or a crossing off the line can make a real activation energy far lower, and a repulsive centre's field adds to it. Marcus's is (released − λ)²/4λ, for the mean relaxation energy λ, where the two are within twofold. A capture is inverted if it releases more than the final charge's relaxation energy. Light's energies are vertical ones, between the level and that band's edge. They're given where they lie in the gap and both charges keep the carrier on the defect, and don't show that it glows. A width is at half height, for a Gaussian. It takes one vibration along the line for all those in the cell, and so is narrower than they would give wherever soft and stiff ones both take part. A cross-section is for direct capture by many phonons alone, into one final structure, and is the coefficient over √(3kT/m), with the density-of-states mass. It leaves out capture through excited or hydrogen-like states, other vibrations, Auger capture and light, so a real one can be far larger. The carrier is taken to be in its band, though many oxides trap holes by themselves. A host's atom between the sites, with an empty site beside it, has sometimes just swung aside by about 1 Å, with its bonds whole. A small v is a vacancy.", "notes_with_values_in_HSE06_unless_they_name_another_method": ["Some of these results are doubtful; see the notes after them."], "band_gap_eV": {"HSE06": 5.59, "DD-r²SCAN": 6.65, "HISS": 6.62, "r²SCAN": 4.91}, "level_above_valence_band_eV": {"HSE06": 2.43, "DD-r²SCAN": 2.76, "HISS": 2.76, "r²SCAN": 1.98}, "distance_between_the_minima_u½Å": {"HSE06": 2.08, "DD-r²SCAN": 2.07, "HISS": 1.96, "r²SCAN": 2.17}, "longest_move_of_an_atom_Å": {"HSE06": 0.33, "DD-r²SCAN": 0.3, "HISS": 0.24, "r²SCAN": 0.4}, "part_of_each_relaxation_energy_from_ions_beyond_the_cell_eV": 0.2, "states": [{"charge": 0, "net_spin_μB": 0, "structure_in_HSE06": "One N lies between the sites, with 2 N at 1.34 Å and 2 Al at 2.29 to 2.30 Å. A 4-fold site of Al is empty, 1.07 Å from the N.", "relaxation_energy_eV": {"HSE06": 1.12, "DD-r²SCAN": 1.22, "HISS": 1.32, "r²SCAN": 0.96}, "phonon_energy_meV": {"HSE06": 45, "DD-r²SCAN": 48, "HISS": 52, "r²SCAN": 41}, "Huang_Rhys_factor": {"HSE06": 22.0, "DD-r²SCAN": 23.0, "HISS": 23.0, "r²SCAN": 20.0}}, {"charge": -1, "net_spin_μB": 1, "structure_in_HSE06": "One N lies 0.94 Å from a 4-fold site of Al, with 2 N at 1.45 Å.", "relaxation_energy_eV": {"HSE06": 1.08, "DD-r²SCAN": 1.22, "HISS": 1.34, "r²SCAN": 0.87}, "phonon_energy_meV": {"HSE06": 43, "DD-r²SCAN": 47, "HISS": 52, "r²SCAN": 33}, "Huang_Rhys_factor": {"HSE06": 22.0, "DD-r²SCAN": 24.0, "HISS": 24.0, "r²SCAN": 22.0}}], "electron_capture": {"reaction": "N_Al(0) + e⁻ → N_Al(-1)", "centre": "neutral", "energy_released_eV": {"HSE06": 3.16, "DD-r²SCAN": 3.89, "HISS": 3.86, "r²SCAN": 2.93}, "Marcus's_barrier_eV": {"HSE06": 0.96, "DD-r²SCAN": 1.45, "HISS": 1.2, "r²SCAN": 1.11}, "emitted_light_eV": {"HSE06": 2.08, "DD-r²SCAN": 2.67, "HISS": 2.52, "r²SCAN": 2.06}, "its_width_at_0_K_eV": {"HSE06": 0.56, "DD-r²SCAN": 0.6, "HISS": 0.65, "r²SCAN": 0.51}, "absorbed_light_that_frees_the_carrier_eV": {"HSE06": 4.29, "DD-r²SCAN": 5.11, "HISS": 5.17, "r²SCAN": 3.89}, "direct_multiphonon_cross_section_at_300_K_cm²": {"HSE06": 9.4e-24, "DD-r²SCAN": "under 1e-24", "HISS": "under 1e-24", "r²SCAN": 4.1e-24}, "in_HSE06": {"coupling_eV_per_u½Å": 0.04, "coupling_taken_at": "N_Al(-1)", "Sommerfeld_factor_at_300_K": 1.0, "coefficient_at_300_K_cm³_per_s": 2e-16, "cross_section_cm²": {"150 K": 2.7e-24, "450 K": 5.8e-23}, "its_activation_energy_near_300_K_eV": 0.09}}, "hole_capture": {"reaction": "N_Al(-1) + h⁺ → N_Al(0)", "centre": "attractive", "energy_released_eV": {"HSE06": 2.43, "DD-r²SCAN": 2.76, "HISS": 2.76, "r²SCAN": 1.98}, "barrier_rests_on_an_extended_curve_in": "r²SCAN", "barrier_on_the_curves_eV": {"r²SCAN": "0.3 to 0.5, by where the extension begins"}, "Marcus's_barrier_eV": {"HSE06": 0.4, "DD-r²SCAN": 0.48, "HISS": 0.38, "r²SCAN": 0.31}, "emitted_light_eV": {"HSE06": 1.31, "DD-r²SCAN": 1.53, "HISS": 1.44, "r²SCAN": 1.02}, "its_width_at_0_K_eV": {"HSE06": 0.55, "DD-r²SCAN": 0.57, "HISS": 0.62, "r²SCAN": 0.51}, "absorbed_light_that_frees_the_carrier_eV": {"HSE06": 3.51, "DD-r²SCAN": 3.98, "HISS": 4.1, "r²SCAN": 2.85}, "doubts_on_the_cross_section": "With the coupling at N_Al(-1) instead, HSE06 gives 3.3e-18 cm². An attractive centre often captures much faster through its hydrogen-like states.", "direct_multiphonon_cross_section_at_300_K_cm²": {"HSE06": 1.2e-16, "DD-r²SCAN": 6.9e-18, "HISS": 8.3e-17}, "its_range_among_the_hybrids_in_decades": 1.2, "in_HSE06": {"coupling_eV_per_u½Å": 0.12, "coupling_taken_at": "N_Al(0)", "Sommerfeld_factor_at_300_K": 16.0, "coefficient_at_300_K_cm³_per_s": 1.1e-09, "cross_section_cm²": {"150 K": 1e-16, "450 K": 2.1e-16}, "its_activation_energy_near_300_K_eV": 0.03}}, "agreement_between_methods": {"the_level_lies": {"in the gap's lower half": "HSE06, DD-r²SCAN, HISS and r²SCAN"}, "the_lower_barrier_on_the_curves_is": {"the hole's": "HSE06, DD-r²SCAN and HISS"}, "the_electron's_capture_is": {"inverted": "HSE06, DD-r²SCAN, HISS and r²SCAN"}, "the_hole's_capture_is": {"inverted": "HSE06, DD-r²SCAN, HISS and r²SCAN"}, "range_of_λ_among_the_hybrids_as_percent_of_its_mean": 19}, "atoms_in_HSE06": {"orbital_that_takes_the_carrier": "By Löwdin's projections at x = 0.5 and one k-point, which can make like atoms differ, it has 45% on N1 (mostly p), 14% on N2 (mostly p), 13% on N3 (mostly p) and 8% on N5 (mostly p), and 1% on the half of the atoms that is furthest from the defect.", "bonds_and_near_distances_that_change_most_Å_from_0_to_-1": ["Al5–N5 2.721 → 2.222", "Al4–N2 2.230 → 2.065", "Al3–N3 2.212 → 2.060", "Al5–N6 1.949 → 2.076", "N2–N1 1.339 → 1.448", "N3–N1 1.342 → 1.449"], "columns": "atom | place at x = 0, in Å from the defect's middle | move to x = 1, in Å | moments at x = 0 and 1, in μB | Bader charges likewise", "nearest_atoms": ["N1 | -0.46 0.27 -0.05 | 0.10 -0.06 0.09 | 0.00 0.56 | -0.13 -0.25", "N2 | -0.94 -0.83 -0.65 | -0.05 -0.08 0.02 | 0.00 0.11 | -1.31 -1.58", "N3 | 0.25 1.24 -0.65 | 0.04 0.08 0.01 | 0.00 0.11 | -1.33 -1.58", "N4 | 2.17 -1.25 -0.61 | 0.01 0.00 0.01 | 0.00 0.00 | -2.40 -2.40", "N5 | 0.46 -0.27 2.24 | 0.01 -0.01 0.33 | 0.00 0.02 | -2.30 -2.42", "Al1 | -2.70 -0.17 0.11 | 0.05 -0.02 -0.03 | 0.00 0.03 | 2.48 2.48", "Al2 | -1.21 2.43 0.11 | 0.04 -0.04 -0.03 | 0.00 0.03 | 2.48 2.48", "Al3 | 2.01 2.35 0.09 | -0.06 -0.06 -0.03 | 0.00 0.02 | 2.47 2.47", "Al4 | -1.03 -2.94 0.08 | 0.02 0.08 -0.03 | 0.00 0.02 | 2.47 2.47", "Al5 | 0.46 -0.27 4.96 | 0.01 0.00 -0.17 | 0.00 0.00 | 2.49 2.49", "N6 | 0.45 -0.26 6.91 | 0.00 0.00 -0.04 | 0.00 0.00 | -2.48 -2.47"]}, "curves_in_HSE06": {"columns": "x | Q in u½Å | the cell's energy in eV above its own minimum, of N_Al(0) | of N_Al(-1). Brackets mark a point that the curve leaves out, as one charge's electrons are changing their state there or before it, and a dash one that wasn't obtained.", "points": ["-1.42 | -2.95 | 2.615 | 5.593", "-0.72 | -1.50 | 0.619 | 2.696", "-0.37 | -0.78 | 0.157 | 1.680", "0.00 | 0.00 | 0.000 | 0.882", "0.25 | 0.52 | 0.064 | 0.498", "0.50 | 1.04 | 0.247 | 0.225", "0.75 | 1.56 | 0.537 | 0.058", "1.00 | 2.08 | 0.924 | 0.000", "1.39 | 2.90 | 1.687 | 0.169", "1.72 | 3.58 | 2.551 | 0.663", "1.99 | 4.14 | 3.593 | 1.478", "2.23 | 4.63 | (4.944) | 2.693"]}, "host_crystal": {"primitive_cell_Å": ["3.1071 0.0000 0.0000", "-1.5536 2.6908 0.0000", "0.0000 0.0000 4.9789"], "supercell_matrix": [[-4, 0, 0], [1, -2, 2], [2, 5, 0]], "nearest_image_Å": 12.4, "means_over_directions_in_r²SCAN": {"optical_permittivity": 4.24, "static_permittivity": 8.23, "mean_longitudinal_optical_phonon_meV": 113}, "masses_of_one_band_and_valley_in_HSE06": {"electron": {"density_of_states": 0.3, "harmonic_mean": 0.3}, "hole": {"density_of_states": 1.6, "harmonic_mean": 0.64}}}, "notes_on_the_results": {"notes_with_values_in_HSE06_unless_they_name_another_method": ["This N_Al(0) lies 0.45 eV above the lowest that was found at that charge, and so is metastable. The level between the two charges' lowest states is at 2.88 eV from the valence band's edge.", "At the other charge's structure N_Al(0) has a lower electronic state than the one whose values are given: by 0.06 eV in HSE06 (net spin 0 μB), 0.14 eV in DD-r²SCAN (net spin 0 μB), 0.05 eV in HISS (net spin 0 μB) and 0.10 eV in r²SCAN (net spin 0 μB).", "In r²SCAN the range of the hole's barrier includes an extension from a point at which two orbitals seem to mix, which tends to be too high."]}, "run_times": ["HSE06 relaxation and search for lower electronic states in our DFT code, 4 runs (160 atoms): 14 to 23 s each on one H200.", "HSE06 in our DFT code: both charges' relaxations, the points of both curves, and the searches for lower electronic states (160 atoms): 108 s on one H200.", "HSE06 relaxation of the perfect supercell, and band edges in the primitive cell, in our DFT code (160 atoms): 16 s on one H200.", "HSE06 electron–phonon couplings with the band edges in our DFT code (160 atoms): 71 s on one H200.", "DD-r²SCAN in our DFT code: both charges' relaxations, the points of both curves, and the searches for lower electronic states (160 atoms): 139 s on one H200.", "DD-r²SCAN relaxation of the perfect supercell, and band edges in the primitive cell, in our DFT code (160 atoms): 17 s on one H200.", "HISS in our DFT code: both charges' relaxations, the points of both curves, and the searches for lower electronic states (160 atoms): 154 s on one H200.", "HISS relaxation of the perfect supercell, and band edges in the primitive cell, in our DFT code (160 atoms): 34 s on one H200.", "r²SCAN in our DFT code: both charges' relaxations, the points of both curves, and the searches for lower electronic states (160 atoms): 565 s on 32 vCPUs (Intel Xeon).", "r²SCAN relaxation of the perfect supercell, and band edges in the primitive cell, in our DFT code (160 atoms): 12 s on one H200."]}